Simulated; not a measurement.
{"material": "Re(0001) on GeO₂(0001) (quartz structure)", "family": "metal films on oxides and halides", "design": {"metal": "Re(0001)", "substrate": "GeO2(0001)"}, "interface": "Re(0001) on GeO₂(0001) (quartz structure)", "metal_structure": "hcp", "model": "A clean film on a clean face, at 0 K. It is strained to a common cell with at least six of its atoms to a layer, and never to a smaller one or a multiple of that, even where the two lattices match, so it usually meets the face at many different sites. The work of adhesion is the work to part them, or twice the metal's surface energy if that is less. The contact angle follows from it by the Young–Dupré equation.", "method": "r²SCAN+rVV10 with PAW at 450 eV, in the DFT code. The learned potential PET-MAD searched for the face's reconstruction and the film's placing, and DFT relaxed the lowest that it found, with the ceramic's lower half held and the film's outer layers rigid. There is no dipole correction. Each material's crystal and surface energy, and an insulator's band edges, were calculated once beforehand, and aren't among this design's timed runs.", "check_against_measurements": {"summary": "The work of adhesion was compared with published wetting, mostly read at second hand (Harding 1970, Ogino 1973, Li 1992, Gladkikh 2015, and others). Nearly all is of liquid drops, whose works were divided by 0.78, the median ratio of the liquids' measured tensions to the calculated surface energies. On 46 pairs, changes were 0.73 J/m² off, against 0.84 for predicting none, but changes of substrate alone were no better than predicting none, and Fe, Co and Ni on silica came out about 1 J/m² too low. So the least change is supported only for a change of metal. A single contact angle, fitted to all pairs, does better, at 0.60. Pairs that reacted in the laboratory were left out, though some are allowed here, such as Ti on MgO. The angle was not scored, and the height and the barrier are unchecked. Three pairs that were found later, on Y₂O₃ and BaTiO₃, were missed by 0.4 to 0.6 J/m², and leave those figures nearly as they are. Only 16 of the listed crystals were compared, so the rest are unchecked, as are films of Sb, Bi and compounds.", "properties": {"work of adhesion": {"bar": "missed, with an error in a change of 0.73 J/m² where at most 0.45 was allowed, and 73% of signs right where 80% were needed", "least_change_taken_as_resolved": "0.8 J/m²"}}, "failed": {"a work of adhesion's change between two substrates": "an error in a change of 0.68 J/m², against a bar of 0.45 and 0.60 for predicting no change"}}, "warnings": ["A barrier below about 1 eV may be no barrier at all, since r²SCAN's Fermi level stops near its own conduction edge, which lies up to 0.8 eV below HSE06's."], "work_of_adhesion_J_per_m2": 1.44, "work_to_part_J_per_m2": 1.44, "work_to_part_before_sides_relax_J_per_m2": 3.72, "work_to_part_by_PET_MAD_J_per_m2": 1.27, "given_back_as_sides_relax_J_per_m2": {"film": 0.06, "ceramic": 2.22}, "contact_angle_degrees": 123, "metal_surface_energy_J_per_m2": 3.21, "ceramic_surface_energy_mean_of_both_faces_J_per_m2": 1.03, "first_layer_above_highest_ceramic_atom_angstrom": 2.11, "first_layer_to_nearest_ceramic_atom": {"Re–O": {"least_angstrom": 2.04, "mean_angstrom": 2.59, "film_atoms": 13, "film_atoms_near_the_least": 8, "near_means_within_angstrom": 0.35}, "Re–Ge": {"least_angstrom": 2.44, "mean_angstrom": 3.12, "film_atoms": 13, "film_atoms_near_the_least": 2, "near_means_within_angstrom": 0.35}}, "in_the_top_angstrom_of_a_cell_of_the_bare_face": "3 O and 2 Ge", "area_angstrom2": 84.0, "film_principal_strains": [-0.0077, -0.0077], "angle_as_laid_between_film_shortest_in_plane_bond_and_face_shortest_repeat_degrees": 13.9, "k_mesh": [3, 3, 1], "electron_barrier_with_HSE06_edges_eV": 0.64, "ceramic_HSE06_gap_on_its_mesh_eV": 5.49, "barrier_range_over_the_middle_atoms_eV": 0.52, "barrier_definition": "The bulk's HSE06 conduction edge, lined up on the electrostatic potential at the slab's middle atoms, less the slab's r²SCAN+rVV10 Fermi level. The range is the span of those atoms' line-ups. That span is between single sites of a thin, relaxed slab, and isn't the mean's error. In 173 test designs the innermost atoms alone moved the mean by at most about 0.25 eV.", "bulk_HSE06_and_r2SCAN_edges_seconds_on_16_CPUs": 22, "structure_relaxed_by_PET_MAD": {"cell_angstrom": [[-4.924, 8.528, 0.0], [-9.848, 0.0, 0.0], [0.0, 0.0, 34.518]], "elements": ["O", "O", "O", "O", "Ge", "Ge", "Ge", "Ge", "O", "O", "O", "O", "O", "O", "O", "O", "Ge", "Ge", "Ge", "Ge", "O", "O", "O", "O", "O", "O", "O", "O", "Ge", "Ge", "Ge", "Ge", "O", "O", "O", "O", "O", "O", "O", "O", "Ge", "Ge", "Ge", "Ge", "O", "O", "O", "O", "O", "O", "O", "O", "Ge", "Ge", "Ge", "Ge", "O", "O", "O", "O", "O", "O", "O", "O", "Ge", "Ge", "Ge", "Ge", "O", "O", "O", "O", "O", "O", "O", "O", "Ge", "Ge", "Ge", "Ge", "O", "O", "O", "O", "O", "O", "O", "O", "Ge", "Ge", "Ge", "Ge", "O", "O", "O", "O", "O", "O", "O", "O", "Ge", "Ge", "Ge", "Ge", "O", "O", "O", "O", "Re", "Re", "Re", "Re", "Re", "Re", "Re", "Re", "Re", "Re", "Re", "Re", "Re", "Re", "Re", "Re", "Re", "Re", "Re", "Re", "Re", "Re", "Re", "Re", "Re", "Re", "Re", "Re", "Re", "Re", "Re", "Re", "Re", "Re", "Re", "Re", "Re", "Re", "Re", "Re", "Re", "Re", "Re", "Re", "Re", "Re", "Re", "Re", "Re", "Re", "Re", "Re"], "positions_angstrom": [[-6.889, 6.509, 5.597], [-11.812, 6.509, 5.597], [-4.427, 2.244, 5.597], [-9.351, 2.244, 5.597], [-6.109, 7.956, 6.151], [-11.033, 7.956, 6.151], [-3.647, 3.692, 6.151], [-8.571, 3.692, 6.151], [-9.378, 7.963, 5.665], [-14.302, 7.963, 5.665], [-6.916, 3.699, 5.665], [-11.84, 3.699, 5.665], [-2.035, 0.789, 5.5], [-6.959, 0.789, 5.5], [-4.497, 5.053, 5.5], [-9.421, 5.053, 5.5], [-3.617, 0.853, 6.218], [-8.541, 0.853, 6.218], [-6.079, 5.117, 6.218], [-11.003, 5.117, 6.218], [-3.665, 3.722, 7.902], [-8.588, 3.722, 7.902], [-6.127, 7.986, 7.902], [-11.05, 7.986, 7.902], [-3.558, 0.937, 7.98], [-8.482, 0.937, 7.98], [-6.02, 5.201, 7.98], [-10.943, 5.201, 7.98], [-7.49, 8.366, 8.916], [-12.414, 8.366, 8.916], [-5.028, 4.102, 8.916], [-9.952, 4.102, 8.916], [-6.074, 2.77, 9.336], [-10.998, 2.77, 9.336], [-8.536, 7.034, 9.336], [-13.46, 7.034, 9.336], [-1.874, 0.345, 10.434], [-6.797, 0.345, 10.434], [-4.336, 4.609, 10.434], [-9.259, 4.609, 10.434], [-1.106, 1.858, 10.822], [-6.03, 1.858, 10.822], [-3.568, 6.122, 10.822], [-8.492, 6.122, 10.822], [-4.37, 1.641, 11.302], [-9.293, 1.641, 11.302], [-6.831, 5.905, 11.302], [-11.755, 5.905, 11.302], [-1.908, 2.592, 12.193], [-6.832, 2.592, 12.193], [-4.37, 6.856, 12.193], [-9.293, 6.856, 12.193], [-3.562, 2.358, 12.684], [-8.486, 2.358, 12.684], [-6.024, 6.622, 12.684], [-10.948, 6.622, 12.684], [-4.027, 3.941, 13.244], [-9.108, 3.876, 13.3], [-6.599, 8.144, 13.34], [-11.426, 8.208, 13.258], [-3.872, 1.213, 13.987], [-8.641, 1.317, 14.092], [-6.119, 5.571, 14.116], [-11.178, 5.589, 14.088], [-7.81, 8.441, 14.556], [-12.478, 8.591, 14.589], [-5.03, 4.312, 14.612], [-10.268, 4.19, 14.55], [-5.871, 2.847, 15.068], [-11.383, 2.903, 14.96], [-8.605, 6.928, 14.992], [-13.329, 7.141, 15.06], [-2.422, 0.472, 16.16], [-6.796, 0.509, 16.118], [-4.149, 4.699, 16.094], [-9.558, 4.609, 16.123], [-1.61, 1.995, 16.438], [-6.14, 2.051, 16.584], [-3.464, 6.235, 16.54], [-8.933, 6.175, 16.511], [-4.794, 1.649, 17.664], [-9.887, 1.419, 16.884], [-7.82, 5.699, 17.919], [-11.865, 6.003, 17.532], [-2.27, 2.994, 17.716], [-7.118, 3.17, 17.478], [-4.505, 7.074, 17.648], [-9.538, 7.359, 17.676], [-4.803, 1.311, 19.355], [-9.656, 0.219, 18.116], [-7.016, 4.3, 18.778], [-11.679, 6.183, 19.275], [-6.202, 1.871, 20.213], [-10.634, 2.7, 20.253], [-7.439, 6.358, 20.286], [-11.953, 7.598, 20.199], [-4.246, -0.192, 20.099], [-1.079, -0.216, 19.24], [-8.049, 3.617, 20.048], [-2.726, 4.814, 19.981], [-8.782, 6.803, 19.21], [-5.574, 6.673, 20.104], [-8.109, 1.738, 20.26], [-2.21, 3.174, 19.436], [-8.187, 0.913, 18.715], [-3.583, 2.323, 20.157], [-10.034, 5.698, 19.851], [-5.501, 4.955, 19.302], [-7.367, 6.318, 22.389], [-9.237, 8.269, 22.364], [-11.92, 7.605, 22.225], [-14.53, 6.959, 22.386], [-11.113, 10.26, 22.397], [-13.789, 9.538, 22.446], [-16.413, 8.93, 22.459], [-12.991, 12.242, 22.347], [-15.645, 11.502, 22.298], [-18.327, 10.883, 22.368], [-14.942, 14.161, 22.325], [-17.567, 13.483, 22.313], [-10.351, 12.876, 22.45], [-16.045, 7.381, 24.532], [-8.113, 9.36, 24.529], [-10.761, 8.692, 24.48], [-13.378, 8.039, 24.594], [-9.985, 11.316, 24.521], [-12.639, 10.692, 24.515], [-15.304, 10.039, 24.556], [-11.896, 13.301, 24.52], [-14.539, 12.646, 24.484], [-17.177, 11.988, 24.457], [-8.864, 6.732, 24.489], [-11.511, 6.086, 24.437], [-19.062, 13.95, 24.54], [-7.337, 6.301, 26.793], [-9.23, 8.269, 26.793], [-11.882, 7.613, 26.793], [-14.533, 6.957, 26.793], [-11.124, 10.237, 26.793], [-13.775, 9.581, 26.793], [-16.427, 8.925, 26.793], [-13.018, 12.206, 26.793], [-15.669, 11.549, 26.793], [-18.32, 10.893, 26.793], [-14.912, 14.174, 26.793], [-17.563, 13.518, 26.793], [-10.367, 12.862, 26.793], [-16.048, 7.395, 29.018], [-8.094, 9.363, 29.018], [-10.746, 8.707, 29.018], [-13.397, 8.051, 29.018], [-9.988, 11.331, 29.018], [-12.639, 10.675, 29.018], [-15.29, 10.019, 29.018], [-11.882, 13.299, 29.018], [-14.533, 12.643, 29.018], [-17.184, 11.987, 29.018], [-8.852, 6.739, 29.018], [-11.503, 6.083, 29.018], [-19.078, 13.955, 29.018]]}, "structure_relaxed_by_DFT": {"cell_angstrom": [[-4.924, 8.528, 0.0], [-9.848, 0.0, 0.0], [0.0, 0.0, 34.518]], "elements": ["O", "O", "O", "O", "Ge", "Ge", "Ge", "Ge", "O", "O", "O", "O", "O", "O", "O", "O", "Ge", "Ge", "Ge", "Ge", "O", "O", "O", "O", "O", "O", "O", "O", "Ge", "Ge", "Ge", "Ge", "O", "O", "O", "O", "O", "O", "O", "O", "Ge", "Ge", "Ge", "Ge", "O", "O", "O", "O", "O", "O", "O", "O", "Ge", "Ge", "Ge", "Ge", "O", "O", "O", "O", "O", "O", "O", "O", "Ge", "Ge", "Ge", "Ge", "O", "O", "O", "O", "O", "O", "O", "O", "Ge", "Ge", "Ge", "Ge", "O", "O", "O", "O", "O", "O", "O", "O", "Ge", "Ge", "Ge", "Ge", "O", "O", "O", "O", "O", "O", "O", "O", "Ge", "Ge", "Ge", "Ge", "O", "O", "O", "O", "Re", "Re", "Re", "Re", "Re", "Re", "Re", "Re", "Re", "Re", "Re", "Re", "Re", "Re", "Re", "Re", "Re", "Re", "Re", "Re", "Re", "Re", "Re", "Re", "Re", "Re", "Re", "Re", "Re", "Re", "Re", "Re", "Re", "Re", "Re", "Re", "Re", "Re", "Re", "Re", "Re", "Re", "Re", "Re", "Re", "Re", "Re", "Re", "Re", "Re", "Re", "Re"], "positions_angstrom": [[-6.889, 6.509, 5.597], [-11.812, 6.509, 5.597], [-4.427, 2.244, 5.597], [-9.351, 2.244, 5.597], [-6.109, 7.956, 6.151], [-11.033, 7.956, 6.151], [-3.647, 3.692, 6.151], [-8.571, 3.692, 6.151], [-9.378, 7.963, 5.665], [-14.302, 7.963, 5.665], [-6.916, 3.699, 5.665], [-11.84, 3.699, 5.665], [-2.035, 0.789, 5.5], [-6.959, 0.789, 5.5], [-4.497, 5.053, 5.5], [-9.421, 5.053, 5.5], [-3.617, 0.853, 6.218], [-8.541, 0.853, 6.218], [-6.079, 5.117, 6.218], [-11.003, 5.117, 6.218], [-3.665, 3.722, 7.902], [-8.588, 3.722, 7.902], [-6.127, 7.986, 7.902], [-11.05, 7.986, 7.902], [-3.558, 0.937, 7.98], [-8.482, 0.937, 7.98], [-6.02, 5.201, 7.98], [-10.943, 5.201, 7.98], [-7.49, 8.366, 8.916], [-12.414, 8.366, 8.916], [-5.028, 4.102, 8.916], [-9.952, 4.102, 8.916], [-6.074, 2.77, 9.336], [-10.998, 2.77, 9.336], [-8.536, 7.034, 9.336], [-13.46, 7.034, 9.336], [-1.874, 0.345, 10.434], [-6.797, 0.345, 10.434], [-4.336, 4.609, 10.434], [-9.259, 4.609, 10.434], [-1.106, 1.858, 10.822], [-6.03, 1.858, 10.822], [-3.568, 6.122, 10.822], [-8.492, 6.122, 10.822], [-4.37, 1.641, 11.302], [-9.293, 1.641, 11.302], [-6.831, 5.905, 11.302], [-11.755, 5.905, 11.302], [-1.908, 2.592, 12.193], [-6.832, 2.592, 12.193], [-4.37, 6.856, 12.193], [-9.293, 6.856, 12.193], [-3.562, 2.358, 12.684], [-8.486, 2.358, 12.684], [-6.024, 6.622, 12.684], [-10.948, 6.622, 12.684], [-4.049, 3.937, 13.212], [-9.13, 3.871, 13.271], [-6.604, 8.144, 13.32], [-11.439, 8.211, 13.216], [-3.877, 1.183, 13.943], [-8.656, 1.293, 14.056], [-6.133, 5.545, 14.079], [-11.19, 5.57, 14.051], [-7.814, 8.428, 14.561], [-12.485, 8.574, 14.575], [-5.044, 4.29, 14.609], [-10.287, 4.174, 14.548], [-5.864, 2.815, 15.035], [-11.416, 2.896, 14.923], [-8.6, 6.907, 14.956], [-13.317, 7.106, 14.989], [-2.438, 0.49, 16.14], [-6.787, 0.499, 16.07], [-4.15, 4.703, 16.053], [-9.568, 4.605, 16.09], [-1.648, 2.029, 16.444], [-6.154, 2.044, 16.582], [-3.506, 6.259, 16.522], [-8.927, 6.167, 16.502], [-4.797, 1.637, 17.624], [-9.921, 1.477, 16.874], [-7.782, 5.727, 17.846], [-11.908, 6.068, 17.496], [-2.335, 3.054, 17.668], [-7.127, 3.21, 17.399], [-4.652, 7.114, 17.488], [-9.554, 7.362, 17.624], [-4.807, 1.324, 19.333], [-9.704, 0.238, 18.094], [-7.019, 4.308, 18.75], [-11.663, 6.214, 19.252], [-6.223, 1.851, 20.161], [-10.648, 2.721, 20.175], [-7.431, 6.318, 20.222], [-11.934, 7.633, 20.162], [-4.217, -0.176, 20.039], [-1.138, -0.208, 19.2], [-8.076, 3.593, 19.965], [-2.734, 4.856, 19.931], [-8.767, 6.826, 19.174], [-5.578, 6.666, 20.077], [-8.12, 1.72, 20.171], [-2.237, 3.222, 19.406], [-8.173, 0.88, 18.607], [-3.609, 2.363, 20.104], [-10.02, 5.696, 19.751], [-5.485, 4.947, 19.246], [-7.361, 6.311, 22.355], [-9.231, 8.273, 22.335], [-11.902, 7.616, 22.204], [-14.512, 6.967, 22.356], [-11.103, 10.266, 22.366], [-13.764, 9.569, 22.396], [-16.396, 8.929, 22.405], [-12.993, 12.237, 22.334], [-15.639, 11.507, 22.243], [-18.313, 10.881, 22.34], [-14.925, 14.156, 22.328], [-17.56, 13.492, 22.311], [-10.345, 12.869, 22.389], [-16.035, 7.388, 24.457], [-8.106, 9.364, 24.465], [-10.743, 8.702, 24.431], [-13.372, 8.046, 24.503], [-9.967, 11.327, 24.461], [-12.628, 10.684, 24.456], [-15.296, 10.034, 24.47], [-11.88, 13.303, 24.457], [-14.525, 12.645, 24.432], [-17.163, 11.99, 24.413], [-8.852, 6.736, 24.44], [-11.502, 6.085, 24.397], [-19.06, 13.95, 24.459], [-7.328, 6.302, 26.753], [-9.222, 8.27, 26.753], [-11.873, 7.614, 26.753], [-14.525, 6.958, 26.753], [-11.116, 10.238, 26.753], [-13.767, 9.582, 26.753], [-16.418, 8.926, 26.753], [-13.01, 12.206, 26.753], [-15.661, 11.55, 26.753], [-18.312, 10.894, 26.753], [-14.903, 14.174, 26.753], [-17.555, 13.518, 26.753], [-10.358, 12.862, 26.753], [-16.04, 7.395, 28.978], [-8.086, 9.363, 28.978], [-10.737, 8.707, 28.978], [-13.388, 8.051, 28.978], [-9.98, 11.331, 28.978], [-12.631, 10.675, 28.978], [-15.282, 10.019, 28.978], [-11.874, 13.299, 28.978], [-14.525, 12.643, 28.978], [-17.176, 11.987, 28.978], [-8.843, 6.739, 28.978], [-11.495, 6.083, 28.978], [-19.07, 13.955, 28.978]]}, "notes_on_the_results": {"warnings": ["The ceramic's top, from which the height is taken, is at its highest O, and 0.33 Å above the bare face's. Of the atoms in its outer 1 Å, 8 of 12 O have risen by 0.21 to 0.33 Å, 4 of 8 Ge have risen by 0.16 to 0.94 Å, 3 of 12 O have sunk by 0.52 to 1.18 Å and 2 of 8 Ge have sunk by 0.42 to 1.07 Å. The rest have kept their heights within 0.1 Å."]}, "run_times": ["search of a film's placings with PET-MAD (160 atoms): 357 s on 16 vCPUs (AMD EPYC).", "r²SCAN+rVV10 relaxation of a slab, 6 runs (52 to 160 atoms): 56 to 2,188 s each on 16 vCPUs (AMD EPYC, Intel Xeon).", "r²SCAN+rVV10 levels of a slab (160 atoms): 127 s on 16 vCPUs (AMD EPYC)."]}